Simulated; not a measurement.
{"formula": "Cs3YTh2S6", "space_group": "C2/m", "property": "relaxed structure and formation energy", "method": {"name": "r²SCAN+rVV10", "program": "our DFT code"}, "notes": ["A learned potential took the relaxation's first steps, and DFT finished it. No distortion of lower symmetry was looked for, except any that an order of spins or orbitals brings, so the crystal may be unstable against one.", "The values with spin–orbit coupling rest on a further run, with no atom moved. All the others leave it out. In our tests on ThN and ThTe, the coupling raised the formation energy by 0.01 eV per atom in our DFT code, but by 0.06 and 0.03 in VASP.", "The hull is built from a list of measured and predicted phases of these elements, in the same method. Most of those were relaxed by a learned potential and then loosely by DFT, which in a few left the potential's cell as it was.", "In our tests the cohesive energies of 22 transition metals missed by 0.4 eV per atom on average, and a compound carries its elements' errors in proportion.", "In our tests the cohesive energies of Th to Cm missed by up to 1 eV per atom.", "The states at the Fermi level are averaged over about 0.1 eV.", "A label such as Cs1 counts that element's sites, in the structure's order.", "The formation energy is relative to bcc Cs, hcp Y (ferromagnetic in r²SCAN+rVV10, unlike the real metal; the moments lower that metal by about 40 meV per Y atom), fcc Th and orthorhombic S₈.", "Our list of phases has no other structure of this formula, so none was compared.", "Thorium has no stable isotope, so this crystal is radioactive."], "values": {"formation_energy_eV_per_atom": -2.008, "energy_above_hull_meV_per_atom": 42, "cohesive_energy_eV_per_atom": 5.16, "band_gap_eV": 0.0, "states_at_fermi_level_per_eV_per_atom": 0.51, "unenhanced_sommerfeld_coefficient_mJ_per_K2_per_mol_of_atoms": 1.2, "density_g_per_cm3": 5.36, "volume_Å3_per_atom": 29.54, "magnetic_order": "none", "formation_energy_with_spin_orbit_eV_per_atom": -2.008, "band_gap_with_spin_orbit_eV": 0.0, "states_at_fermi_level_with_spin_orbit_per_eV_per_atom": 0.49, "dimensions_of_bonding": 3, "is_polar": false, "nearest_neighbours_Å": {"Y–S": 2.8, "Th–S": 2.84, "Cs–S": 3.44}, "neighbours": {"Cs1": "6 S (4 at 3.44 and 2 at 3.47 Å)", "Cs2": "6 S (2 at 3.44, 2 at 3.45 and 2 at 3.47 Å)", "Y": "6 S at 2.80 Å [YS₆ octahedron]", "Th": "6 S at 2.84 Å [ThS₆ octahedron, angles 86 to 94°]", "S1": "1 Y at 2.80 Å, 2 Th at 2.84 Å and 3 Cs (2 at 3.45 and 1 at 3.47 Å)", "S2": "1 Y at 2.80 Å, 2 Th at 2.84 Å and 3 Cs (2 at 3.44 and 1 at 3.47 Å)"}, "lowest_mixture_of_other_formulas": [{"formula": "Cs2ThS3", "space_group": "C2/m", "share_of_atoms": 0.333, "formation_energy_eV_per_atom": -1.94, "structure_is_by_analogy": true}, {"formula": "CsTh2S3", "space_group": "P-3m1", "share_of_atoms": 0.333, "formation_energy_eV_per_atom": -2.031, "structure_is_from": "our own calculations"}, {"formula": "CsYS2", "space_group": "P6_3/mmc", "share_of_atoms": 0.333, "formation_energy_eV_per_atom": -2.181, "structure_is_by_analogy": true}], "energy_above_that_mixture_meV_per_atom": 42}, "structure": {"cell": {"a": 7.117, "b": 12.329, "c": 8.42, "beta": 106.35}, "sites": [["Cs", "2a", 0, 0, 0], ["Cs", "4g", 0, 0.3328, 0], ["Y", "2d", 0, 0.5, 0.5], ["Th", "4h", 0, 0.1666, 0.5], ["S", "4i", 0.234, 0, 0.6897], ["S", "8j", 0.2274, 0.3354, 0.6893]], "relaxed_in": "r²SCAN+rVV10", "before_relaxation": {"source": "a calculated one from the Alexandria database", "space_group": "C2/m", "cell": {"a": 7.186, "b": 12.446, "c": 8.482, "beta": 106.41}, "sites": [["Cs", "2a", 0, 0, 0], ["Cs", "4g", 0, 0.3331, 0], ["Y", "2d", 0, 0.5, 0.5], ["Th", "4h", 0, 0.1666, 0.5], ["S", "4i", 0.232, 0, 0.6875], ["S", "8j", 0.2277, 0.3347, 0.6871]]}}, "notes_on_the_results": {"notes": ["Through its 6 S, Y shares edges with 6 Th. Through its 6 S, Th shares edges with 3 Y and 3 Th. That count leaves out Cs.", "No lower state came from starting with parallel or opposed spins. The first, coarse run had moments, which died in the relaxation."], "on_the_method": {"known_error": "On compounds with a large volume per atom in our tests, it missed measured formation enthalpies by 0.06 eV per atom and volumes by 1.7% on average. Its competing phases and elements may have used any of our builds. Put on one zero, their energies agreed within 0.13 meV per atom in nine of ten, but about one magnetic run in fifty ended in another state."}}, "run_times": {"relaxation_and_ground_state": ["The learned potential PET-MAD, first guess at the structure, which DFT may not use (12 atoms): 12 s on 4 vCPUs (AMD EPYC).", "Our DFT code, r²SCAN+rVV10 single point (12 atoms, 30 k-points, spin-polarised): 18 s on 4 vCPUs (Intel Xeon).", "Our DFT code, r²SCAN+rVV10 single point, 12 runs: from 5 s (12 atoms, 100 k-points, light settings) to 38 s (24 atoms, 48 k-points, spin-polarised, light settings) on 16 vCPUs, summing to 3.2 min.", "Our DFT code, r²SCAN+rVV10 relaxation, 2 runs (12 atoms, 100 k-points, spin-polarised, 5 steps): 21 to 28 s each on 16 vCPUs (Intel Xeon).", "Our DFT code, r²SCAN+rVV10 single point with band energies (12 atoms, 180 k-points, bands at 196 k-points): 15 s on 16 vCPUs (Intel Xeon).", "Our DFT code, r²SCAN+rVV10 single point with density of states (12 atoms, 48 k-points, 384-point k-mesh for the density of states): 11 s on 16 vCPUs (Intel Xeon).", "Our DFT code, r²SCAN+rVV10+SOC single point with density of states (12 atoms, 48 k-points, 384-point k-mesh for the density of states): 63 s on 16 vCPUs (Intel Xeon).", "Together these used 90 vCPU-minutes."]}}